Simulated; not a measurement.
{"formula": "CrN", "space_group": "Fm-3m", "property": "the electronic and static permittivities, Born charges and optical vibrations at Γ", "method": {"name": "the dielectric response, starting from the crystal as relaxed in r²SCAN+D3", "program": "our DFT code", "run_in": "r²SCAN+U+rVV10, with PBEsol+U's ε∞", "as_run": ["In r²SCAN+D3 the gap is under 0.3 eV, so the crystal was relaxed again in r²SCAN+U+rVV10, with a U of 1 eV on Cr. Its cell is then 1.8% larger, and its gap on the k-mesh is 0.64 eV."], "in_general": "Perturbation theory gives the electronic permittivity and, except in most magnets, the Born charges. Where it can't take the ground state's functional, another stands in. Harmonic vibrations give the ions' part. Against measurements, r²SCAN's electronic permittivity was typically 5% off (HSE06's 2%), at worst 31% high or 66% low, and the top frequency 3%. Across 120 crystals, r²SCAN's static permittivity was typically 4% off below 20, and 21% above. Our DFT code gives the electrons' response and force constants. A repeat uses VASP. Our own scripts take slopes where runs give only forces or Berry phases, impose symmetry and sum rules, find the modes, and apply Gonze and Lee's formulas."}, "caution": "Some of these results are doubtful; see the notes after them.", "values": {"electronic_permittivity": "20.43 (in PBEsol+U, on the structure from r²SCAN+U+rVV10)", "static_permittivity": 46.9, "refractive_index": "4.52 (in PBEsol+U, on the structure from r²SCAN+U+rVV10)", "birefringence": "0 (in PBEsol+U, on the structure from r²SCAN+U+rVV10)", "lowest_optical_vibration_at_Γ_in_cm⁻¹": "410 (in r²SCAN+U+rVV10)", "highest_vibration_at_Γ_without_the_longitudinal_shift_in_cm⁻¹": "410 (in r²SCAN+U+rVV10)", "highest_vibration_at_Γ_with_the_longitudinal_shift_in_cm⁻¹": 622}, "structure": {"cell": {"a": 4.127}, "sites": [["Cr", "4a", 0, 0, 0], ["N", "4b", 0.5, 0.5, 0.5]], "relaxed_in": "r²SCAN+D3", "starting_structure": "a measured one from the Crystallography Open Database"}, "notes_on_the_results": {"notes": ["In r²SCAN+D3 the gap is under 0.3 eV, so the crystal was relaxed again in r²SCAN+U+rVV10, with a U of 1 eV on Cr. Its cell is then 1.8% larger, and its gap on the k-mesh is 0.64 eV.", "Our DFT code calculated the vibrations at Γ and the Born charges in r²SCAN+U+rVV10, from the forces and the Berry phases with atoms moved, for the relaxed crystal, in its magnetic order and averaged over that order's domains. Perturbation theory here doesn't take that functional with spin, so the electronic permittivity is PBEsol+U's, on the same structure. HSE06 gave no electronic permittivity. The response to a field didn't converge with the k-points of our usual mesh, and no finer one was run. So PBEsol stood in, with a U of 2.8 eV on Cr. In our tests PBEsol+U's value was 8 to 34% above HSE06's in seven magnets, so it doesn't compare well with another crystal's in HSE06.", "Electronic permittivity ε∞, with the ions held: 20.43. Well below the gap and above the vibrations, the mean gives a refractive index of 4.520.", "Born charges in e, as means over directions: Cr +4.23, N −4.23.", "Static permittivity, with the ions free and the cell held: 46.9. The ions' part comes from the vibration at 410 cm⁻¹, whose kinetic energy is 79% N and 21% Cr.", "Optical vibrations at Γ, without the longitudinal shift, in cm⁻¹: 410* (×3). Those marked * are infrared-active. With the field that a long polar wave brings, the highest frequency in any direction is 622 cm⁻¹.", "For comparison, the crystal was relaxed again and calculated wholly in PBEsol, with a U of 2.8 eV on Cr, without dispersion forces. Its volume there is 0.7% smaller. That gives a mean electronic permittivity of 20.28 and a static one of 51.8, with the lowest vibration at 396 cm⁻¹."], "on_the_method": {"caveats": ["Our DFT code calculated the vibrations at Γ and the Born charges in r²SCAN+U+rVV10, from the forces and the Berry phases with atoms moved, for the relaxed crystal, in its magnetic order and averaged over that order's domains. Perturbation theory here doesn't take that functional with spin, so the electronic permittivity is PBEsol+U's, on the same structure. HSE06 gave no electronic permittivity. The response to a field didn't converge with the k-points of our usual mesh, and no finer one was run. So PBEsol stood in, with a U of 2.8 eV on Cr. In our tests PBEsol+U's value was 8 to 34% above HSE06's in seven magnets, so it doesn't compare well with another crystal's in HSE06."]}}, "run_times": {"this_calculation": ["Our DFT code, r²SCAN+U+rVV10 single point, 3 runs (8 atoms, spin-polarised): from 8 s (120 k-points) to 49 s (640 k-points) on 4 vCPUs (Intel Xeon), summing to 1.7 min.", "Our DFT code, r²SCAN+U+rVV10 relaxation (8 atoms, 240 k-points, spin-polarised, 7 steps): 20 s on 16 vCPUs (AMD EPYC).", "Our DFT code, r²SCAN+U+rVV10 single point with band energies, 2 runs (8 atoms, 540 k-points, spin-polarised): 12 s (bands at 63 k-points) and 25 s (bands at 295 k-points) on 16 vCPUs (AMD EPYC).", "Our DFT code, r²SCAN+U+rVV10 single point with band energies (8 atoms, 540 k-points, bands at 20 k-points, spin-polarised): 18 s on 4 vCPUs (Intel Xeon).", "Our DFT code, r²SCAN+U+rVV10 finite-difference Γ-point phonons with their ground state (8 atoms, 320 k-points, spin-polarised): 2.2 min on 16 vCPUs (AMD EPYC).", "Our DFT code, r²SCAN+U+rVV10 single point with Berry-phase polarisation, 7 runs (8 atoms, 819 k-points, spin-polarised): 20 to 63 s each on 16 vCPUs, summing to 4.3 min.", "Our DFT code, HSE06 single point (8 atoms, 108 k-points, spin-polarised): 54 s on 16 vCPUs (AMD EPYC).", "Our DFT code, HSE06 DFPT permittivity and Born charges with their ground state (8 atoms, 108 k-points, spin-polarised): 6.5 min on 16 vCPUs (AMD EPYC).", "Our DFT code, PBEsol+U single point, 21 runs (8 atoms, spin-polarised): from 3 s (80 k-points, light settings) to 32 s (540 k-points) on 4 vCPUs, summing to 3.3 min.", "Our DFT code, PBEsol+U search for the lowest filling of the orbitals, 3 runs (8 atoms, 32 k-points, spin-polarised, light settings): 1 to 3 s each on 4 vCPUs, summing to 7 s.", "Our DFT code, PBEsol+U single point with band energies, 2 runs (8 atoms, 540 k-points, spin-polarised): 7 s (bands at 301 k-points) and 14 s (bands at 295 k-points) on 16 vCPUs.", "Our DFT code, PBEsol+U single point with band energies, 5 runs (8 atoms, 540 k-points, spin-polarised): from 10 s (bands at 28 k-points) to 28 s (bands at 10 k-points) on 4 vCPUs, summing to 1.9 min.", "Our DFT code, PBEsol+U DFPT permittivity and Born charges with their ground state (8 atoms, 540 k-points, 6,048-point k-mesh for the field's response in a reduced basis, spin-polarised): 7.1 min on 32 vCPUs (AMD EPYC).", "Our DFT code, PBEsol+U relaxation (8 atoms, 240 k-points, spin-polarised, 7 steps): 34 s on 4 vCPUs (AMD EPYC).", "Our DFT code, PBEsol+U DFPT Γ-point phonons, permittivity and Born charges with their ground state (8 atoms, 540 k-points, 6,048-point k-mesh for the field's response in a reduced basis, spin-polarised): 8.2 min on 32 vCPUs (AMD EPYC).", "Together these used 13 vCPU-hours."]}}